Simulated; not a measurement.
{"formula": "ZrVAl", "space_group": "Imma", "property": "Bader charges", "method": {"name": "r²SCAN, with Bader's analysis of the density", "program": "our DFT code", "known_error": "In our tests on over 100 crystals, our DFT code's and VASP's mean charges of an element differed by 0.01 e in the median, and by about 0.3 e at most, in perchlorates, where our DFT code's match a calculation with all the electrons."}, "notes": ["A Bader charge is not an oxidation state: in a salt it's usually smaller, and in an alloy it also counts how the atoms share the space.", "Our own script averages the atoms' charges, and gives any maximum of the density on a bond between two like atoms of a non-metal or metalloid to those atoms.", "Electrons between the atoms, as in an electride, count as an atom's unless the density has a maximum there.", "The remaining notes are on the crystal's structure and ground state.", "r²SCAN can give a metal moments that are too large, or that the real one lacks, and can choose the wrong order.", "r²SCAN's large moments on V made several metals' volumes over 5% too large in our tests."], "caution": "The crystal's structure or ground state is in some doubt; see the notes after the results.", "structure": {"cell": {"a": 5.261, "b": 5.375, "c": 7.592}, "sites": [["Zr", "4e", 0, 0.25, 0.6147], ["V", "4c", 0.25, 0.25, 0.25], ["Al", "4a", 0, 0, 0]], "relaxed_in": "r²SCAN", "starting_structure": "a calculated one from the Alexandria database"}, "values": {"mean_charges_e": {"Zr": 1.06, "V": -0.21, "Al": -0.84}, "mean_basin_volumes_Å3": {"Zr": 17.4, "V": 16.7, "Al": 19.5}}, "ground_state": {"method": "r²SCAN", "program": "our DFT code", "energy_above_hull_meV_per_atom": 37, "magnetic_order": "ferrimagnetic"}, "notes_on_the_results": {"notes": ["The remaining notes are on the crystal's structure and ground state.", "In its magnetic order, a distortion shifts atoms by up to 0.01 Å, which is averaged out in the structure that is given."]}, "run_times": {"this_property": ["Our DFT code, r²SCAN single point with Bader charges (12 atoms, 420 k-points, spin-polarised): 40 s on 16 vCPUs (AMD EPYC)."]}}